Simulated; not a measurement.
{"kind": "the pinning of a ferroelectric domain wall by a point defect", "material": "HfO₂", "phase": "the polar orthorhombic phase (Pca2₁), with its long axis a, its polar and spacer layers of oxygen stacked along b, and its polar axis c. Its non-polar parent is taken as the cubic fluorite", "condition": "on its own relaxed lattice", "wall": "180° wall on (010), with the tetragonal pattern kept and the polar layers in register", "domains": "B is A under the operation (−a,b,−c) about a cation's site of the cubic fluorite. The tetragonal pattern is the oxygen columns' alternating shift along a.", "route": "As the wall moves, each oxygen stays within its own tetrahedron of cations.", "defect": "Ti in place of Hf, neutral", "site": "at (0, 0, 0) of the non-polar parent's cell", "method": "Plane-wave PAW DFT at 0 K, with no applied field and no zero-point energy, in our DFT code, whose builds are named with the runs below. The main method is r²SCAN+rVV10, on whose forces the structures were relaxed. The periodic cell has 216 sites and two walls, and is 45 Å long. Its vectors are held at the clean cell's, midway through a step. The defect repeats every 7.3 Å along the wall, one to 53 Å², and every energy is for that area. One wall was put at 4 places, 5.0 Å apart. At each, the defect began on its own site, wherever the switching had carried that, and its diffusion wasn't searched. Deep in a domain the defect lies 13.8 Å or more from either wall. Each time DFT relaxed it, the learned potential PET-MAD then relaxed 11 shaken copies, and DFT tried the lowest other forms that it found, and those from the wall's other places, if any. PET-MAD also relaxed up to 8 starts each time with one nearby oxygen moved by about 1 Å. DFT tried up to three low forms from those, and any like forms from the other places, short of a hop, which lowered none of the structures. A wall's stated distance leaves out any slide or lean of under a fifth of a step. At its lowest place, the host's moves and any empty site count from a clean cell whose wall lies only about there, which can shift them by 0.1 Å or more. A climbing elastic band joins each place to the next. It began on the clean wall's path, and on another too where PET-MAD found a lower one from other orders of the moving rows. The values in r²SCAN, PBEsol, LDA and HSE06 are single points on the main method's structures, stretched to each one's own lattice, which tend to agree better than separate relaxations would. At this wall the LDA can favour the form halfway through a step, where it usually has no point. So its barriers, which count from a band's ends, can lie far under its highest climbs, as they did by 21 to 69% in three alloys that are rich in Zr. Our DFT code's energies are on a shifted 2×2×1 k-mesh, at a cutoff of 540 eV (510 in HSE06). Its search for lower electronic states was on for each of those points, which were closed shells, without spin.", "numerical_checks": "For 55 cases in AlN, GaN and ZnO, a cell of 1.5 or 2 times the area, with longer columns, changed 54 bindings by 0.012 eV on average (7% of their mean size, and 0.15 eV at most, though some under 0.04 eV rose by half or more), and one by 0.22 eV, or 46% (GaN's N vacancy with a charge of +3, which took another form in the wider cell). But the barrier through the defect, less the clean wall's, fell in 46 of the 47 that have one, on average by about 100% of its mean size, and in nine enough to change its sign. For three defects in PbTiO₃, at 2.25 times the area, those two changes were 27% and 87%. For six at HfO₂'s Pbca wall, at twice the area, they were 7% and 104%, and for a charged vacancy the second changed sign. At another of HfO₂'s (010) walls three bindings fell by 8 to 38%, most for a charged vacancy that had held the wall partway through a step. So barriers, and such bindings, hold only for the cell that is named. Other walls of fluorites, and the niobates, hadn't been compared so. In 16 cases VASP's bindings on the same structures differed by 4% on average. Three times as many shaken copies changed none of 15 defects in AlN, HfO₂ and PbTiO₃ by over 1 meV, but shakes can miss a lower form altogether. Only fluorites can have had such starts, and the method says if they did. ", "series": ["The 180° wall on (010), with the tetragonal pattern kept and the polar layers in register, moving so that each oxygen stays within its own tetrahedron of cations, in HfO₂, on its own relaxed lattice, with a defect at (0, 0, 0) of the non-polar parent's cell, in a supercell of 216 sites, changing the defect", "The 180° wall on (010), with the tetragonal pattern kept and the polar layers in register, moving so that each oxygen stays within its own tetrahedron of cations, with Ti in place of a cation, neutral, at (0, 0, 0) of the non-polar parent's cell, in a supercell of 216 sites, changing the crystal"], "lab_check": "No measured wall energy, barrier or binding energy was found for HfO₂ or ZrO₂, so these values are unchecked. Of the first twelve 180° walls calculated in Hf₀.₅Zr₀.₅O₂, the main method's lowest is the one that is locally Pbca, which is the one that has been imaged (PMC8814215). That is a weak test, since earlier calculations agree. A preprint's line scans find more La at two of HfO₂'s walls than in the domains (arXiv:2603.15041), and our mark, set beforehand, was that La paired with a vacancy binds by over 0.05 eV at more than half of the walls. It does so at four of the six that were calculated, one of them by only 0.07 eV, and the other two give no binding, since the vacancy hops. That too is weak, as it tests only a sign, and our rule for telling a hop was settled after those runs.", "frame": "The wall lies in the xy plane, with the domain A above it and B below, and a step moves it upwards, so that B grows. From the non-polar parent, A's cations are shifted against its anions towards +x, and B's towards −x, and at a 90° wall both towards +z as well. A row is a line of atoms along x.", "meanings": "The binding energy is how far the lowest of the wall's places lies below the defect deep in the domain that it prefers. It's about zero or negative for a defect that repels the wall. The highest climb is the largest rise from any place to a later one as the wall passes, where steps beyond those calculated are taken to have the clean barrier.", "binding_energy_eV": {"r²SCAN+rVV10": 0.267, "r²SCAN": 0.316, "PBEsol": 0.256, "LDA": 0.185, "HSE06": 0.372}, "energy_deep_in_B_less_that_deep_in_A_eV": {"r²SCAN+rVV10": -0.001, "r²SCAN": 0.0, "PBEsol": -0.001, "LDA": -0.001, "HSE06": 0.0}, "clean_wall's_barrier_eV": {"r²SCAN+rVV10": 0.264, "r²SCAN": 0.282, "PBEsol": 0.234, "LDA": 0.191, "HSE06": 0.254}, "barrier_of_the_step_through_the_defect_upwards_and_downwards_eV": {"r²SCAN+rVV10": [0.243, 0.361], "r²SCAN": [0.228, 0.401], "PBEsol": [0.22, 0.337], "LDA": [0.228, 0.269], "HSE06": [0.189, 0.411]}, "highest_climb_to_pass_the_defect_upwards_and_downwards_eV": {"r²SCAN+rVV10": [0.53, 0.531], "r²SCAN": [0.598, 0.599], "PBEsol": [0.49, 0.491], "LDA": [0.376, 0.378], "HSE06": [0.627, 0.626]}, "agreement": "The methods agree on the sign of the defect's binding energy to the wall, and span 50% of the largest value. The methods agree on the sign of the barrier of the step through the defect, as the mean of its two directions, less the clean wall's, and span 44% of the largest value. The methods agree on the sign of the highest climb to pass the defect, in the harder direction, less the clean wall's barrier, and span 50% of the largest value.", "as_the_wall_passes": {"states": ["defect deep in A", "wall 8.8 Å below the defect", "top of band 1", "wall 3.8 Å below the defect", "top of band 2", "wall 1.3 Å above the defect", "top of band 3", "wall 6.2 Å above the defect", "defect deep in B"], "energies_eV": {"r²SCAN+rVV10": [0.0, -0.012, 0.195, -0.148, 0.094, -0.267, 0.146, -0.012, -0.001], "r²SCAN": [0.0, -0.012, 0.209, -0.143, 0.085, -0.317, 0.127, -0.018, 0.0], "PBEsol": [0.0, -0.011, 0.174, -0.14, 0.08, -0.257, 0.14, -0.008, -0.001], "LDA": [0.0, -0.011, 0.142, -0.146, 0.082, -0.187, 0.159, 0.002, -0.001], "HSE06": [0.0, -0.012, 0.181, -0.151, 0.038, -0.372, 0.071, -0.024, 0.0]}}, "in_r²SCAN+rVV10": {"clean_wall_energy_mJ_per_m2": 420, "single_domain": {"lattice_Å": {"a": 5.231, "b": 5.018, "c": 5.043}, "change_of_polarisation_as_the_wall_passes_by_Berry_phases_µC_per_cm2": 108.0}, "deep_in_A": {"Ti in place of Hf": {"distances_to_the_nearest_counter_ions_Å": [1.88, 2.03, 2.04, 2.04, 2.06, 2.2, 2.3, 3.3], "Bader_charge": 2.36}, "furthest_move_of_a_host_atom": "O, by 0.14 Å"}, "deep_in_B": {"Ti in place of Hf": {"distances_to_the_nearest_counter_ions_Å": [1.88, 2.03, 2.04, 2.04, 2.06, 2.2, 2.3, 3.3], "Bader_charge": 2.36}, "furthest_move_of_a_host_atom": "O, by 0.15 Å"}, "at_the_lowest_of_the_wall's_places": {"Ti in place of Hf": {"distances_to_the_nearest_counter_ions_Å": [1.88, 1.92, 1.93, 1.98, 2.13, 2.14, 2.96, 3.1], "Bader_charge": 2.36}, "furthest_move_of_a_host_atom": "O, by 0.35 Å"}}, "from_the_last_filled_level_to_the_first_empty_one_on_the_k-mesh_deep_in_A_deep_in_B_and_at_the_lowest_place_eV": {"r²SCAN+rVV10": [3.25, 3.23, 3.79], "HSE06": [4.5, 4.48, 5.06], "with_the_walls_and_no_defect": {"r²SCAN+rVV10": 4.94, "HSE06": 6.09}}, "structure_in_r²SCAN+rVV10": {"about": "The atoms within 3.9 Å of the defect at the lowest of the wall's places, in Å from it.", "atoms": ["Ti 0.000 0.000 0.000", "O -0.874 0.892 -1.399", "O 0.965 1.299 1.027", "O 1.575 -0.558 -0.959", "O -1.422 -0.651 1.221", "O -0.849 -1.751 -0.870", "O 1.069 -1.273 1.349", "O -1.610 1.915 1.590", "O 1.660 2.089 -1.582", "Hf 2.387 -2.289 0.158", "Hf 2.177 0.314 2.487", "Hf -0.354 -2.104 2.563", "Hf -2.654 -2.272 0.101", "Hf 2.371 0.360 -2.582", "O 0.440 -0.276 3.520", "O -3.426 -0.559 -0.949", "Hf -0.131 -2.570 -2.543", "Hf -0.118 2.669 -2.519", "Hf -2.647 0.354 -2.555", "O -0.892 3.496 -0.880", "Hf -2.767 0.306 2.500", "Hf 2.389 2.959 0.101", "O 3.543 -0.683 1.278", "O 1.616 -3.194 -1.505"]}, "run_times": ["r²SCAN+rVV10 relaxation of the unit cell in our DFT code, with starts or steps proposed by the learned potential PET-MAD, and its Berry phases (12 atoms): 73 s on 8 vCPUs (AMD EPYC).", "r²SCAN+rVV10 relaxations and elastic bands of a clean wall in our DFT code, with starts or steps proposed by the learned potential PET-MAD (108 atoms): 2,751 s on 8 vCPUs (AMD EPYC).", "r²SCAN+rVV10 single points in our DFT code, with a search for lower electronic states (108 atoms): 905 s on 8 vCPUs (AMD EPYC).", "r²SCAN+rVV10 relaxations and elastic bands of the clean wall in the defect's cell, in our DFT code, with starts or steps proposed by the learned potential PET-MAD (216 atoms): 2,625 s on 32 vCPUs (AMD EPYC).", "r²SCAN+rVV10 relaxations of the defect with the wall at one place, in our DFT code, with starts or steps proposed by the learned potential PET-MAD, 6 runs (216 atoms): 339 to 416 s each on 16 vCPUs (AMD EPYC).", "r²SCAN+rVV10 relaxations in our DFT code, where the defect's forms at the wall's places differed, from each other's (216 atoms): 1,070 s on 16 vCPUs (AMD EPYC).", "a search by the learned potential PET-MAD for forms of the defect with one anion moved far, and r²SCAN+rVV10 relaxations in our DFT code of any low ones, 6 runs: 88 to 121 s each on 16 vCPUs (AMD EPYC, Intel Xeon).", "r²SCAN+rVV10 elastic bands of one step of the wall, in our DFT code, with starts or steps proposed by the learned potential PET-MAD, 3 runs (216 atoms): 2,164 to 5,163 s each on 16 vCPUs (AMD EPYC, Intel Xeon).", "r²SCAN+rVV10 single points in our DFT code, with a search for lower electronic states, 2 runs (216 atoms): 1,195 to 2,887 s each on 16 vCPUs (AMD EPYC).", "r²SCAN relaxation of the unit cell in our DFT code, with starts or steps proposed by the learned potential PET-MAD, and its Berry phases (12 atoms): 61 s on 8 vCPUs (AMD EPYC).", "r²SCAN single points in our DFT code, with a search for lower electronic states, 2 runs (216 atoms): 1,281 to 2,874 s each on 16 vCPUs (AMD EPYC, Intel Xeon).", "PBEsol relaxation of the unit cell in our DFT code, with starts or steps proposed by the learned potential PET-MAD, and its Berry phases (12 atoms): 63 s on 8 vCPUs (AMD EPYC).", "PBEsol single points in our DFT code, with a search for lower electronic states, 2 runs (216 atoms): 302 to 1,515 s each on 16 vCPUs (AMD EPYC, Intel Xeon).", "LDA relaxation of the unit cell in our DFT code, with starts or steps proposed by the learned potential PET-MAD, and its Berry phases (12 atoms): 55 s on 8 vCPUs (AMD EPYC).", "LDA single points in our DFT code, with a search for lower electronic states, 2 runs (216 atoms): 310 to 583 s each on 16 vCPUs (AMD EPYC).", "HSE06 relaxation of the unit cell in our DFT code, with starts or steps proposed by the learned potential PET-MAD (12 atoms): 63 s on 8 vCPUs (AMD EPYC).", "HSE06 single points in our DFT code, with a search for lower electronic states (216 atoms): 168 s on one H200.", "HSE06 single points in our DFT code, with a search for lower electronic states (216 atoms): 18,451 s on 32 vCPUs (AMD EPYC 9755)."]}